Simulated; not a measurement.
{"material": "amorphous SiO₂/largely crystalline HfO₂ with an oxide layer of 50% In and 50% Li, at 3.6×10¹⁴ cations/cm²", "family": "thinner and thicker dipole layers between amorphous silica and largely crystalline hafnia", "design": {"dopant": "Li", "codopant": "In", "share": 50, "cations": 4}, "added_cations_1e14_per_cm2": {"In": 1.81, "Li": 1.81}, "method": "Learned potentials made this structure. NEP89 quenched the two films, and PET-MAD relaxed them, and then, with every mass set to 25 u, melted the middle of the stack at 5000 K, held it at 3200 K for 4.5 ps, cooled it to 1400 K in 9 ps and then to 100 K, and relaxed it. r²SCAN at 500 eV (PAW, Γ point, dipole correction) then relaxed it for up to 12 steps, towards 0.12 eV/Å. Atoms tagged 0 stayed where the potentials put them, and those tagged 2 moved as one body. The undoped stacks' and crystalline oxides' values were calculated beforehand in the DFT code, with the same PAW files. A threshold shift is the vacuum step of a blank, which is the same stack with a layer of HfO₂, less this stack's. The blank's layer has as many cations as this one. What HSE06 adds to the blank is taken from a blank with eight. No cell was tested for whether bonds still join the silica to the hafnia.", "check_against_measurements": "At this dose the method failed its check. With La, Al and Y, mean shifts from the blank were 0.165 V off, where predicting no shift gives 0.166, though the three came out in the measured order. From the stack with no layer, which wasn't the check's zero, they were 0.05 V off. The measured values were interpolated or scaled from other doses, and the other elements and quantities are unchecked at this one. No measured shift was compared for In. No measured shift was compared for Li.", "limits": "There is no silicon channel, gate metal or fixed charge, and the layer was put at the interface by hand. The potentials have no explicit long-range electrostatics. PET-MAD's energies favour large dipoles more than r²SCAN's do, so it probably exaggerates differences between layers. The slab's free faces can set its gap. The melt's height is fixed by an assumed volume for each oxide, which the added thickness mostly repeats.", "note": "This is one small glass. Its step scatters from glass to glass by 0.6 to 1.2 V, depending on the layer, so only the mean of many is a prediction. A state's shares are as the DFT code divides it among the atoms, and another division would give other shares.", "zero_of_the_shifts": "The blank only adds HfO₂ to HfO₂, which should shift nothing, yet its vacuum step lies 0.21 ± 0.05 V from that of the stack with no layer, for an unknown cause. So the zero of these shifts is unsure by about that much, and those from the blank were mostly more negative than the measured ones.", "threshold_shift_of_all_cells_V": {"mean": -0.477, "standard_error": 0.083, "cells": 128, "mean_from_the_stack_with_no_layer": -0.264}, "r2SCAN": {"vacuum_step_hafnia_less_silica_eV": -0.242, "slab_gap_eV": 2.79, "highest_filled_state_shares": {"Si": 0.05, "O": 0.93, "Hf": 0.0, "Li": 0.02, "In": 0.0}, "lowest_empty_state_shares": {"Si": 0.08, "O": 0.54, "Hf": 0.01, "Li": 0.01, "In": 0.37}, "threshold_shift_V": -1.716, "largest_force_left_eV_per_angstrom": 0.09, "dopants": {"In": {"effective_coordination_number": 4.32, "oxygen_bond_angstrom": 2.129, "share_of_its_oxygens_on_Si": 0.8, "share_of_its_oxygens_on_Hf": 0.5}, "Li": {"effective_coordination_number": 2.58, "oxygen_bond_angstrom": 1.902, "share_of_its_oxygens_on_Si": 0.83, "share_of_its_oxygens_on_Hf": 0.5}}, "Si_O_Si_bridges": 39, "oxygens_on_one_Si": 18, "O_O_bonds": 0}, "structure_from_the_learned_potentials": {"cell_angstrom": [10.5, 10.5, 27.0], "elements": "Si Si Si O Si O Si O O O O Si Si Si Si O O Si O Si Si O O Si O Si O O Si O O Si O Si O Si Si O Si Si Si O O O O O O O O Si O O O O Si O O O O O O O O O O O O O O O O O O Hf Hf O O O O O O O O O Hf O O O O O O O O Hf O O O Hf O Hf O O Hf O Hf Hf Hf O O O Hf O O Hf Hf O O Hf O O Hf Hf O O O Hf Hf O O Hf Hf O Hf O O O O Hf Hf O O Hf O O O Li Li In O O In O", "tags": "10111100011101110101110110100110100001000111000001010100100100000101011121111211211122212221211122121122112222222211222211212111121121211212122111111111", "positions_angstrom": [[9.534, 8.712, 11.936], [4.583, 10.281, 6.005], [3.374, 5.222, 10.857], [6.995, 1.576, 11.58], [5.042, 9.21, 11.598], [7.831, 3.738, 10.023], [7.96, 3.932, 8.391], [3.571, 0.845, 5.247], [2.392, 4.998, 7.509], [9.884, 7.483, 15.909], [6.087, 6.848, 9.577], [6.038, 6.364, 11.116], [2.43, 1.911, 5.764], [0.986, 7.59, 15.578], [2.644, 2.297, 10.938], [2.822, 1.107, 9.816], [4.439, 0.126, 7.608], [0.189, 3.018, 12.458], [9.932, 1.533, 7.263], [8.537, 4.884, 10.978], [7.534, 0.222, 10.848], [9.311, 7.454, 12.896], [4.771, 2.489, 8.786], [5.811, 8.569, 17.219], [3.118, 6.281, 9.665], [3.667, 1.329, 8.409], [3.061, 5.563, 12.4], [2.744, 3.464, 5.336], [8.448, 7.494, 6.562], [5.624, 7.644, 11.978], [10.466, 3.433, 16.014], [3.612, 7.319, 6.292], [0.365, 9.603, 12.208], [7.721, 10.218, 5.823], [0.664, 5.128, 5.643], [2.115, 6.365, 8.34], [6.062, 6.389, 8.03], [6.21, 9.835, 10.518], [2.249, 4.91, 5.884], [8.604, 1.15, 8.117], [9.87, 1.815, 5.659], [2.727, 3.822, 10.36], [9.724, 8.347, 10.357], [8.908, 5.964, 9.847], [9.361, 3.34, 5.322], [0.924, 1.578, 5.194], [7.606, 2.42, 7.932], [9.434, 7.773, 7.84], [8.337, 8.736, 5.521], [9.803, 7.175, 9.276], [4.711, 6.505, 7.17], [3.955, 2.242, 11.953], [7.852, 10.403, 7.436], [8.309, 9.84, 12.015], [9.651, 4.77, 6.066], [9.295, 4.494, 7.638], [0.725, 6.491, 9.09], [6.132, 10.405, 5.478], [3.072, 6.178, 5.236], [7.34, 5.611, 11.792], [4.128, 8.732, 5.706], [7.008, 7.414, 7.256], [8.808, 6.131, 5.731], [6.715, 4.896, 8.02], [2.352, 7.602, 7.302], [4.121, 0.539, 15.959], [8.712, 0.802, 5.08], [5.008, 7.515, 16.239], [2.51, 1.845, 7.391], [8.611, 0.683, 9.683], [5.047, 4.985, 10.968], [9.764, 4.146, 11.685], [8.686, 1.838, 21.847], [8.915, 7.006, 17.705], [4.217, 1.242, 14.011], [4.488, 8.839, 18.206], [3.616, 9.107, 10.994], [8.656, 3.589, 19.892], [6.913, 7.47, 17.737], [4.909, 5.376, 18.202], [1.001, 8.824, 21.92], [1.156, 3.822, 13.428], [3.902, 5.451, 15.844], [1.836, 7.631, 16.936], [4.81, 5.327, 20.376], [8.689, 8.831, 21.856], [8.653, 0.078, 19.9], [9.659, 8.829, 18.201], [5.93, 3.58, 20.08], [3.44, 1.831, 21.858], [8.659, 7.089, 19.891], [1.288, 10.37, 17.261], [0.686, 7.083, 20.091], [0.677, 3.672, 17.802], [9.812, 0.453, 15.422], [5.862, 3.637, 16.498], [3.441, 8.822, 21.847], [7.4, 7.08, 21.473], [10.279, 1.91, 18.336], [10.066, 5.335, 20.378], [1.17, 6.156, 14.782], [5.129, 10.174, 12.954], [7.394, 3.584, 21.473], [3.407, 7.06, 19.899], [6.041, 5.653, 16.518], [9.836, 0.204, 17.424], [10.066, 8.83, 20.389], [3.4, 0.084, 19.902], [3.401, 3.571, 19.893], [3.439, 5.318, 21.853], [10.066, 1.832, 20.385], [0.999, 1.833, 21.915], [0.996, 5.333, 21.91], [7.397, 0.082, 21.481], [0.654, 0.032, 13.941], [6.54, 9.918, 16.812], [0.678, 3.582, 20.094], [2.151, 0.078, 21.49], [6.25, 8.828, 21.904], [0.679, 0.08, 20.107], [3.844, 3.622, 17.093], [3.382, 6.766, 17.66], [6.245, 5.331, 21.902], [2.313, 2.339, 17.511], [8.686, 5.339, 21.843], [6.187, 1.422, 16.586], [2.635, 4.834, 14.2], [4.77, 1.834, 18.128], [1.318, 8.849, 14.686], [2.149, 7.074, 21.483], [3.077, 0.462, 17.688], [2.317, 4.954, 17.728], [4.809, 1.832, 20.382], [7.962, 5.855, 16.157], [6.247, 1.837, 21.906], [3.524, 3.125, 14.979], [2.331, 0.854, 13.676], [4.817, 8.826, 20.38], [9.01, 2.54, 15.113], [5.925, 0.081, 20.096], [10.026, 5.376, 18.235], [2.15, 3.578, 21.481], [5.932, 7.077, 20.082], [8.126, 1.723, 16.795], [8.538, 4.167, 14.142], [6.867, 0.399, 13.306], [1.983, 9.691, 11.007], [9.314, 6.004, 14.41], [9.905, 1.867, 13.313], [6.248, 1.588, 14.613], [5.639, 2.76, 10.608], [1.109, 2.142, 11.427]]}, "structure_after_r2SCAN": {"cell_angstrom": [10.5, 10.5, 27.0], "elements": "Si Si Si O Si O Si O O O O Si Si Si Si O O Si O Si Si O O Si O Si O O Si O O Si O Si O Si Si O Si Si Si O O O O O O O O Si O O O O Si O O O O O O O O O O O O O O O O O O Hf Hf O O O O O O O O O Hf O O O O O O O O Hf O O O Hf O Hf O O Hf O Hf Hf Hf O O O Hf O O Hf Hf O O Hf O O Hf Hf O O O Hf Hf O O Hf Hf O Hf O O O O Hf Hf O O Hf O O O Li Li In O O In O", "tags": "10111100011101110101110110100110100001000111000001010100100100000101011121111211211122212221211122121122112222222211222211212111121121211212122111111111", "positions_angstrom": [[9.61, 8.855, 11.873], [4.583, 10.281, 6.005], [3.412, 5.308, 10.813], [7.03, 1.659, 11.563], [5.062, 9.308, 11.611], [7.853, 3.803, 10.026], [7.96, 3.932, 8.391], [3.571, 0.845, 5.247], [2.392, 4.998, 7.509], [9.917, 7.783, 15.772], [6.076, 6.901, 9.558], [6.046, 6.45, 11.106], [2.43, 1.911, 5.764], [1.017, 7.845, 15.447], [2.668, 2.394, 10.882], [2.816, 1.151, 9.812], [4.439, 0.126, 7.608], [0.256, 3.202, 12.363], [9.932, 1.533, 7.263], [8.544, 4.988, 10.956], [7.55, 0.293, 10.853], [9.419, 7.587, 12.811], [4.771, 2.489, 8.786], [5.842, 8.915, 17.039], [3.163, 6.35, 9.611], [3.667, 1.329, 8.409], [3.104, 5.747, 12.323], [2.744, 3.464, 5.336], [8.448, 7.494, 6.562], [5.649, 7.731, 11.979], [10.455, 3.757, 15.863], [3.612, 7.319, 6.292], [0.395, 9.817, 12.107], [7.721, 10.218, 5.823], [0.664, 5.128, 5.643], [2.115, 6.365, 8.34], [6.062, 6.389, 8.03], [6.229, 9.908, 10.522], [2.249, 4.91, 5.884], [8.604, 1.15, 8.117], [9.87, 1.815, 5.659], [2.757, 3.919, 10.31], [9.8, 8.448, 10.302], [8.864, 6.073, 9.819], [9.361, 3.34, 5.322], [0.924, 1.578, 5.194], [7.606, 2.42, 7.932], [9.434, 7.773, 7.84], [8.337, 8.736, 5.521], [9.832, 7.229, 9.279], [4.711, 6.505, 7.17], [3.979, 2.354, 11.891], [7.852, 10.403, 7.436], [8.337, 9.92, 12.005], [9.651, 4.77, 6.066], [9.295, 4.494, 7.638], [0.73, 6.481, 9.101], [6.132, 10.405, 5.478], [3.072, 6.178, 5.236], [7.348, 5.705, 11.776], [4.128, 8.732, 5.706], [7.008, 7.414, 7.256], [8.808, 6.131, 5.731], [6.715, 4.896, 8.02], [2.352, 7.602, 7.302], [4.17, 0.809, 15.879], [8.712, 0.802, 5.08], [5.012, 7.864, 16.076], [2.51, 1.845, 7.391], [8.632, 0.714, 9.679], [5.075, 5.053, 10.946], [9.847, 4.31, 11.565], [8.728, 2.229, 21.679], [8.938, 7.364, 17.557], [4.245, 1.453, 13.946], [4.546, 9.202, 18.048], [3.648, 9.188, 10.983], [8.697, 3.98, 19.725], [6.933, 7.801, 17.549], [4.947, 5.739, 18.041], [1.043, 9.215, 21.753], [1.234, 4.012, 13.311], [3.974, 5.756, 15.675], [1.875, 7.971, 16.797], [4.852, 5.717, 20.209], [8.731, 9.222, 21.689], [8.695, 0.468, 19.733], [9.699, 9.178, 18.045], [5.972, 3.971, 19.913], [3.482, 2.222, 21.691], [8.7, 7.479, 19.724], [1.305, 10.735, 17.097], [0.727, 7.474, 19.924], [0.706, 4.038, 17.642], [9.797, 0.697, 15.297], [5.913, 3.965, 16.378], [3.483, 9.212, 21.679], [7.441, 7.47, 21.305], [10.316, 2.285, 18.174], [10.108, 5.726, 20.21], [1.202, 6.373, 14.72], [5.152, 10.301, 12.943], [7.436, 3.975, 21.305], [3.448, 7.451, 19.731], [6.062, 5.986, 16.335], [9.847, 0.554, 17.308], [10.108, 9.22, 20.222], [3.442, 0.474, 19.734], [3.443, 3.962, 19.725], [3.481, 5.708, 21.685], [10.108, 2.223, 20.217], [1.041, 2.223, 21.748], [1.038, 5.723, 21.743], [7.439, 0.472, 21.313], [0.664, 0.256, 13.848], [6.604, 10.245, 16.63], [0.72, 3.973, 19.927], [2.192, 0.469, 21.323], [6.292, 9.218, 21.737], [0.721, 0.47, 19.939], [3.902, 3.967, 17.027], [3.433, 7.136, 17.506], [6.287, 5.722, 21.734], [2.346, 2.696, 17.379], [8.728, 5.73, 21.676], [6.218, 1.768, 16.47], [2.679, 5.056, 14.126], [4.798, 2.192, 17.994], [1.368, 9.064, 14.51], [2.191, 7.465, 21.316], [3.078, 0.812, 17.567], [2.364, 5.31, 17.55], [4.851, 2.222, 20.215], [7.999, 6.153, 16.009], [6.289, 2.228, 21.738], [3.59, 3.374, 14.883], [2.34, 1.1, 13.654], [4.859, 9.216, 20.212], [9.026, 2.798, 14.973], [5.967, 0.472, 19.929], [10.072, 5.747, 18.065], [2.192, 3.969, 21.314], [5.973, 7.467, 19.914], [8.156, 2.034, 16.681], [8.542, 4.387, 13.957], [6.898, 0.498, 13.346], [2.02, 9.815, 10.958], [9.371, 6.189, 14.349], [9.936, 2.088, 13.214], [6.274, 1.863, 14.496], [5.673, 2.825, 10.584], [1.128, 2.268, 11.347]]}, "run_times": ["melt and quench of 2 cells with the learned potential PET-MAD, 64 runs (152 atoms): 3,425 to 6,943 s each on 4 vCPUs (AMD EPYC, Intel Xeon).", "r²SCAN relaxation, 128 runs (152 atoms): 103 to 882 s each on 16 vCPUs (AMD EPYC, Intel Xeon).", "HSE06 single point, 4 runs (152 atoms): 341 to 690 s each on 16 vCPUs (AMD EPYC, Intel Xeon)."]}